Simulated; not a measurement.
{"formula": "CaCO3", "space_group": "P2_1", "property": "phonon spectrum", "method": {"name": "harmonic phonons by finite displacements in r²SCAN", "program": "Our DFT code for the forces and phonopy 4.13 for the interpolation, with our own scripts for the force constants and sums", "known_error": "In our tests of r²SCAN, 11 of 136 crystals with a measured structure had an imaginary mode, and in 7 crystals whose lowest mode was at 20i to 73i cm⁻¹, VASP's lay within 9 cm⁻¹ of it."}, "notes": ["The force constants are from frozen waves at 10 distinct wavevectors, on a superlattice that is at least 12 Å across.", "The LO–TO splitting is from Born charges and ε∞ found by perturbation theory in our DFT code with r²SCAN.", "The optical frequencies at Γ are without the shift of the longitudinal modes.", "The zone's boundary is listed only where a wave doubles the cell.", "The dispersion's lines are in the reciprocal axes of the conventional cell, and run from Γ up to the wave that doubles the primitive cell. A point with * is interpolated, which is least sure for the lowest branches, and can make a real mode imaginary. At ζ = 0 the longitudinal modes have their shift for that direction.", "A negative frequency is an imaginary one.", "Wavevectors q are in the reciprocal axes of the conventional cell.", "The remaining notes are on the crystal's structure and ground state.", "The gap in r²SCAN is typically 20 to 30% too narrow, by our tests."], "caution": "Some of these results are doubtful; see the notes after them.", "values": {"has_imaginary_modes": true, "most_imaginary_frequency_cm-1": -49, "most_imaginary_at": "q = (1/2, 1/2, 0)", "highest_frequency_cm-1": 1578, "optical_frequencies_at_gamma_cm-1": [60, 103, 124, 147, 156, 177, 208, 222, 231, 261, 271, 276, 294, 299, 311, 689, 698, 714, 721, 859, 863, 1098, 1098, 1410, 1412, 1476, 1498], "highest_longitudinal_frequency_at_gamma_cm-1": 1578, "frequencies_at_zone_boundary_cm-1": {"q = (1/2, 1/2, 0)": [-49, -49, 101, 101, 140, 140, 165, 165, 199, 199, 244, 244, 262, 262, 284, 284, 314, 314, 691, 691, 722, 722, 862, 862, 1094, 1094, 1446, 1446, 1503, 1503], "q = (1/2, 0, 0)": [-45, 100, 115, 119, 139, 150, 168, 184, 190, 200, 228, 228, 250, 256, 280, 299, 309, 318, 693, 694, 714, 717, 863, 864, 1098, 1100, 1425, 1430, 1480, 1535], "q = (0, 0, 1/2)": [26, 65, 66, 105, 117, 118, 141, 188, 203, 205, 224, 226, 262, 274, 290, 292, 328, 335, 690, 696, 718, 718, 862, 866, 1098, 1099, 1415, 1465, 1482, 1516], "q = (1/2, 0, 1/2)": [46, 79, 124, 130, 145, 148, 179, 179, 207, 210, 223, 227, 250, 262, 281, 298, 308, 308, 689, 696, 714, 716, 861, 864, 1099, 1100, 1418, 1440, 1479, 1552], "q = (0, 1/2, 1/2)": [61, 61, 122, 122, 157, 157, 166, 166, 213, 213, 245, 245, 268, 268, 300, 300, 323, 323, 689, 689, 715, 715, 861, 861, 1096, 1096, 1425, 1425, 1545, 1545], "q = (0, 1/2, 0)": [63, 63, 118, 118, 143, 143, 183, 183, 199, 199, 250, 250, 266, 266, 291, 291, 314, 314, 691, 691, 716, 716, 861, 861, 1096, 1096, 1433, 1433, 1549, 1549], "q = (1/2, 1/2, 1/2)": [68, 68, 99, 99, 158, 158, 183, 183, 212, 212, 226, 226, 260, 260, 273, 273, 311, 311, 691, 691, 721, 721, 862, 862, 1095, 1095, 1452, 1452, 1506, 1506]}, "dispersion_cm-1": {"(ζ, 0, 0)": {"ζ = 0": [0, 0, 0, 69, 103, 124, 147, 163, 177, 220, 222, 239, 261, 276, 294, 299, 306, 373, 689, 700, 714, 721, 863, 869, 1098, 1098, 1410, 1431, 1476, 1519], "ζ = 1/4*": [62, 77, 81, 108, 124, 135, 153, 166, 180, 208, 218, 226, 255, 263, 277, 303, 309, 357, 689, 699, 714, 720, 863, 867, 1097, 1100, 1413, 1432, 1484, 1524], "ζ = 1/2": [-45, 100, 115, 119, 139, 150, 168, 184, 190, 200, 228, 228, 250, 256, 280, 299, 309, 318, 693, 694, 714, 717, 863, 864, 1098, 1100, 1425, 1430, 1480, 1535]}, "(0, ζ, 0)": {"ζ = 0": [0, 0, 0, 60, 104, 127, 148, 156, 190, 208, 231, 237, 267, 271, 281, 299, 311, 376, 689, 698, 716, 721, 859, 864, 1098, 1099, 1412, 1460, 1498, 1573], "ζ = 1/8*": [-14, 33, 60, 85, 102, 132, 149, 160, 190, 206, 232, 237, 265, 270, 282, 299, 311, 370, 690, 697, 716, 720, 859, 863, 1097, 1099, 1414, 1457, 1504, 1571], "ζ = 1/4*": [19, 67, 86, 112, 113, 146, 156, 177, 188, 204, 234, 238, 261, 269, 286, 298, 311, 354, 691, 694, 717, 717, 859, 863, 1096, 1099, 1419, 1450, 1519, 1566], "ζ = 1/2": [63, 63, 118, 118, 143, 143, 183, 183, 199, 199, 250, 250, 266, 266, 291, 291, 314, 314, 691, 691, 716, 716, 861, 861, 1096, 1096, 1433, 1433, 1549, 1549]}, "(0, 0, ζ)": {"ζ = 0": [0, 0, 0, 80, 103, 124, 147, 165, 177, 222, 223, 237, 261, 276, 282, 294, 306, 383, 689, 699, 714, 721, 863, 864, 1098, 1098, 1410, 1471, 1476, 1521], "ζ = 1/24*": [-2, 8, 14, 80, 104, 124, 146, 165, 177, 222, 223, 237, 261, 276, 282, 294, 306, 382, 689, 699, 714, 721, 863, 864, 1098, 1098, 1410, 1471, 1476, 1520], "ζ = 1/4*": [22, 40, 60, 88, 110, 126, 137, 171, 190, 219, 225, 238, 252, 279, 282, 297, 307, 367, 689, 698, 715, 720, 862, 865, 1098, 1099, 1412, 1468, 1479, 1518], "ζ = 1/2": [26, 65, 66, 105, 117, 118, 141, 188, 203, 205, 224, 226, 262, 274, 290, 292, 328, 335, 690, 696, 718, 718, 862, 866, 1098, 1099, 1415, 1465, 1482, 1516]}}, "density_of_states": {"bin_width_cm-1": 100, "percent_of_modes": [8, 21, 24, 7, 0, 0, 7, 7, 7, 0, 6, 0, 0, 0, 9, 5], "percent_imaginary": 0.7}, "mean_frequency_cm-1": null, "zero_point_energy_meV_per_atom": null, "vibrational_entropy_J_per_K_mol_atoms": null, "isochoric_heat_capacity_J_per_K_mol_atoms": null}, "measured": ["Measured on CaCO3 (Pnma): highest zone-centre phonon 1575 cm⁻¹ (298 K, Raman spectroscopy)."], "structure": {"cell": {"a": 3.941, "b": 4.959, "c": 6.351, "beta": 106.95}, "sites": [["Ca", "2a", 0.1787, 0, 0.2692], ["C", "2a", 0.24, 0.0162, 0.7542], ["O", "2a", 0.0635, 0.0739, 0.8885], ["O", "2a", 0.3273, 0.7726, 0.7289], ["O", "2a", 0.3084, 0.2076, 0.6337]], "relaxed_in": "r²SCAN", "starting_structure": "a calculated one from the Alexandria database"}, "ground_state": {"method": "r²SCAN", "program": "our DFT code", "energy_above_hull_meV_per_atom": 15, "magnetic_order": "none"}, "notes_on_the_results": {"notes": ["There are imaginary modes at 3 of the 10 wavevectors that were calculated. The lowest calculated mode is 49i cm⁻¹ at q = (1/2, 1/2, 0). It has 62% of its kinetic energy on O and 35% on Ca. O moves furthest. So the crystal would distort at 0 K, unless zero-point motion prevents it. Heat can make such a structure stable, which harmonic phonons can't show.", "The sums over the modes don't count as values, since they need every mode to be real. With every imaginary mode, which is 0.7% of all, taken as a real one of the same size, the sums over the zone give a mean frequency of 540 cm⁻¹, a zero-point energy of 100.4 meV per atom, and at 298 K an entropy of 19.1 and a heat capacity of 15.9 J/(K·mol of atoms). The lowest gap in the spectrum runs from 383 to 688 cm⁻¹.", "The remaining notes are on the crystal's structure and ground state.", "The crystal lies 15 meV per atom above another structure of this formula, a measured one (COD 9000965) in space group R-3c."]}, "run_times": {"this_property": ["Our DFT code, r²SCAN single point, 136 runs: from 6 s (10 atoms, 128 k-points) to 17 s (20 atoms, 4×4×4 k-mesh) on 4 vCPUs (AMD EPYC), summing to 26 min.", "Our DFT code, r²SCAN single point, 60 runs (40 atoms, 32 k-points): 7 to 56 s each on 16 vCPUs, summing to 10 min.", "Our DFT code, r²SCAN DFPT permittivity and Born charges with their ground state (10 atoms, 72 k-points, further k-points of its own for the field's response): 5 s on 16 vCPUs (AMD EPYC).", "phonopy, phonon spectrum and thermal properties from given force constants (10 atoms): 4 s on 4 vCPUs (AMD EPYC).", "phonopy, phonon density of states from given force constants (10 atoms): 3 s on 4 vCPUs (AMD EPYC).", "phonopy, phonon dispersion from given force constants (10 atoms): 1 s on 4 vCPUs (AMD EPYC).", "Together these used 4.5 vCPU-hours."]}}